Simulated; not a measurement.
{"formula": "Mn5V4O12", "space_group": "C2/c", "property": "electric field gradients and quadrupole couplings", "method": {"name": "r²SCAN+U (U = 1.7 eV on Mn and 1 eV on V)", "program": "dft", "known_error": "In our tests on 74 crystals, none a known magnet or with a U, 83 quadrupole couplings lay typically 10% from the measured ones, but small ones can be far off, and in four salts with nearly degenerate d orbitals Fe's Mössbauer splittings were mostly 1.6 to 3 times too large."}, "notes": ["The gradients are for atoms at rest. Vzz is the tensor's principal value of largest size. A coupling is the size of eQVzz/h, for the isotope's tabulated quadrupole moment Q (Stone, IAEA, INDC(NDS)-0833, 2021). A site's number counts its element's sites in the structure's order.", "The gradients are those of the magnetic state, whose order, uneven filling of the orbitals or slight distortion can give a site a gradient or an asymmetry that the structure's symmetry forbids. Where it makes a site's atoms differ, the largest is given. An NQR line leaves out the hyperfine field of that order, which would split it.", "The remaining notes are on the crystal's structure and ground state.", "In our tests on oxides, the gap in r²SCAN with a U missed measured ones by 0.5 eV on average, and was about as often too wide as too narrow.", "r²SCAN+U can choose the wrong magnetic order, or give one to a crystal that really has none."], "caution": "Some of these results are doubtful; see the notes after them.", "values": {"sites": {"Mn1": {"Vzz_1e21_V_per_m2": -1.48, "asymmetry": 0.4, "isotope": "55Mn", "quadrupole_coupling_size_MHz": 11.8, "highest_NQR_line_MHz": 3.45}, "Mn2": {"Vzz_1e21_V_per_m2": -3.6, "asymmetry": 0.55, "isotope": "55Mn", "quadrupole_coupling_size_MHz": 28.7, "highest_NQR_line_MHz": 8.19}, "Mn3": {"Vzz_1e21_V_per_m2": 1.58, "asymmetry": 0.77, "isotope": "55Mn", "quadrupole_coupling_size_MHz": 12.6, "highest_NQR_line_MHz": 3.47}, "V1": {"Vzz_1e21_V_per_m2": -7.27, "asymmetry": 0.33, "Vzz_axis": "towards a neighbouring O", "isotope": "51V", "quadrupole_coupling_size_MHz": 9.14, "highest_NQR_line_MHz": 1.94}, "V2": {"Vzz_1e21_V_per_m2": -7.22, "asymmetry": 0.58, "Vzz_axis": "at 69° to its shortest bond (to O)", "isotope": "51V", "quadrupole_coupling_size_MHz": 9.08, "highest_NQR_line_MHz": 1.88}, "V3": {"Vzz_1e21_V_per_m2": -7.34, "asymmetry": 0.16, "Vzz_axis": "at 73° to its shortest bond (to O)", "isotope": "51V", "quadrupole_coupling_size_MHz": 9.23, "highest_NQR_line_MHz": 1.97}, "O1": {"Vzz_1e21_V_per_m2": 0.86, "asymmetry": 0.16, "isotope": "17O", "quadrupole_coupling_size_MHz": 0.535, "highest_NQR_line_MHz": 0.16}, "O2": {"Vzz_1e21_V_per_m2": -1.63, "asymmetry": 0.59, "isotope": "17O", "quadrupole_coupling_size_MHz": 1.01, "highest_NQR_line_MHz": 0.285}, "O3": {"Vzz_1e21_V_per_m2": -1.87, "asymmetry": 0.99, "isotope": "17O", "quadrupole_coupling_size_MHz": 1.16, "highest_NQR_line_MHz": 0.308}, "O4": {"Vzz_1e21_V_per_m2": -1.84, "asymmetry": 0.46, "isotope": "17O", "quadrupole_coupling_size_MHz": 1.14, "highest_NQR_line_MHz": 0.329}, "O5": {"Vzz_1e21_V_per_m2": 0.91, "asymmetry": 0.17, "isotope": "17O", "quadrupole_coupling_size_MHz": 0.564, "highest_NQR_line_MHz": 0.168}, "O6": {"Vzz_1e21_V_per_m2": 2.47, "asymmetry": 0.35, "isotope": "17O", "quadrupole_coupling_size_MHz": 1.53, "highest_NQR_line_MHz": 0.449}}}, "structure": {"cell": {"a": 8.459, "b": 8.835, "c": 13.245, "beta": 109.04}, "sites": [["Mn", "4e", 0, 0.8827, 0.25], ["Mn", "8f", 0.1649, 0.497, 0.3337], ["Mn", "8f", 0.1625, 0.3801, 0.583], ["V", "4a", 0, 0, 0], ["V", "4c", 0.25, 0.25, 0], ["V", "8f", 0.0842, 0.2457, 0.1666], ["O", "8f", 0.0088, 0.2277, 0.0056], ["O", "8f", 0.0726, 0.4796, 0.1774], ["O", "8f", 0.1011, 0.0133, 0.1587], ["O", "8f", 0.1478, 0.2475, 0.325], ["O", "8f", 0.1872, 0.2492, 0.8424], ["O", "8f", 0.2529, 0.0201, 0.012]], "relaxed_in": "r²SCAN+U (U = 1.7 eV on Mn and 1 eV on V)", "starting_structure": "a calculated one from the Materials Project"}, "ground_state": {"method": "r²SCAN+U", "program": "dft", "energy_above_hull_meV_per_atom": 10, "magnetic_order": "ferrimagnetic"}, "notes_on_the_results": {"notes": ["By Löwdin's projections, V1's d orbitals hold 3.28 electrons, and dxy + dx²−y² − (dxz + dyz)/2 − dz² is −0.64, with z along the axis of Vzz; V2's d orbitals hold 3.29 electrons, and dxy + dx²−y² − (dxz + dyz)/2 − dz² is −0.51, with z along the axis of Vzz; V3's d orbitals hold 3.29 electrons, and dxy + dx²−y² − (dxz + dyz)/2 − dz² is −0.56, with z along the axis of Vzz. These counts move charge from anions to cations, so they compare only between sites with like neighbours, and to about 0.03 electron. A positive imbalance makes Vzz more positive, but uneven p orbitals, which aren't counted, often outweigh it.", "Where the asymmetry is near 1, Vzz's sign and axis say little.", "The remaining notes are on the crystal's structure and ground state.", "The electrons with a U may settle in several states, and this is the lowest that a search found in this cell."]}, "run_times": {"this_property": ["r²SCAN+U single point with electric field gradients (42 atoms, 108 k-points, spin-polarised): 4.1 min on 16 vCPUs (Intel Xeon).", "r²SCAN+U single point (42 atoms, 108 k-points, spin-polarised): 3.8 min on 16 vCPUs (Intel Xeon).", "Together these used 2.1 vCPU-hours."]}}